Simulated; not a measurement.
{"formula": "Rh2FeAl", "space_group": "P4/mmm", "property": "orbital make-up of the electronic states", "method": {"name": "r²SCAN, with Löwdin's projections of the states", "program": "our DFT code", "known_error": "In our tests on 61 crystals, our DFT code and VASP agreed within 0.05 eV on a centre and 1 point on a share nine times in ten, but another choice of orbitals often changes a share by 10 to 60% of itself, and typically moves a centre by 0.1 eV, or by 0.3 for an early metal's d and 0.7 for a metal's p."}, "notes": ["Our DFT code projects the states on free atoms' orbitals, made orthogonal by Löwdin's method, and our own script averages over energy, so counts and shares are approximate.", "A shell's centre is the mean energy of the middle 80% of its filled states, over all its element's atoms, and its marks are the means around their 10% and 90% points. Its count includes its share of the bonds, so a formally empty shell has one too.", "Energies are from the Fermi level, and states are counted down to −12 eV, or −17 for Al 3p. A shell may have gaps between its marks, so its centre is a mean and needn't be a level. Weight in a distant band can pull a mark far out, and the centre too.", "Densities of states are of both spins, and are converged to about 5%, except beside narrow peaks and in dips. Those at the Fermi level are averaged over about 0.1 eV, so beside a steep edge they take in its tail.", "The rest of the states lies in shells that aren't named, such as most elements' outer s, or in no orbital, as between the atoms. Most metals' empty p shells aren't projected on, so their neighbours' counts and shares take in part of that weight.", "The remaining notes are on the crystal's structure and ground state.", "r²SCAN puts the magnetic metals Cr, Fe and Co too low in energy beside many of their compounds, so one that has been made can seem unstable, most of all where that element is among its competing phases.", "r²SCAN can give a metal moments that are too large, or that the real one lacks, and can choose the wrong order."], "values": {"filled_shells": {"Rh 4d": {"electrons_per_atom": 8.5, "centre_eV": -3.4, "lower_mark_eV": -5.7, "upper_mark_eV": -1.6}, "Fe 3d": {"electrons_per_atom": 6.4, "centre_eV": -4.12, "lower_mark_eV": -5.9, "upper_mark_eV": -1.6}, "Al 3p": {"electrons_per_atom": 2.2, "centre_eV": -4.53, "lower_mark_eV": -7.7, "upper_mark_eV": -1.5}}, "states_at_the_fermi_level_per_eV_per_atom": 0.38, "mean_states_per_eV_per_atom_in_ranges_from_the_fermi_level": {"−1.5 to 0 eV": 0.34, "−0.3 to 0 eV": 0.33, "0 to 0.3 eV": 0.72, "0 to 1.5 eV": 0.89}, "shares_at_the_fermi_level_percent": {"Fe 3d": 47, "Rh 4d": 36, "Al 3p": 9, "the rest": 8}, "states_at_the_fermi_level_per_eV_per_atom_of_its_element": {"Rh 4d": 0.27, "Fe 3d": 0.71, "Al 3p": 0.13}}, "structure": {"cell": {"a": 2.987, "c": 5.965}, "sites": [["Rh", "2g", 0, 0, 0.2521], ["Fe", "1c", 0.5, 0.5, 0], ["Al", "1d", 0.5, 0.5, 0.5]], "relaxed_in": "r²SCAN", "starting_structure": "a calculated one from the Open Quantum Materials Database"}, "ground_state": {"method": "r²SCAN", "program": "our DFT code", "energy_above_hull_meV_per_atom": 20, "magnetic_order": "ferromagnetic"}, "notes_on_the_results": {"notes": ["Within 1.5 eV of the Fermi level the density of states, per eV and atom and averaged over about 0.1 eV, is highest (1.11) at +0.50 eV. It stays above half of that from +0.08 to +1.48 eV. Within 1.5 eV of the Fermi level it is lowest (0.13) at −0.55 eV.", "The remaining notes are on the crystal's structure and ground state.", "The crystal lies 20 meV per atom above another structure of this formula, one from the Materials Project in space group Fm-3m."]}, "run_times": {"this_property": ["Our DFT code, r²SCAN single point with density of states (4 atoms, 864 k-points, 5,324-point k-mesh for the density of states, spin-polarised): 64 s on 4 vCPUs (Intel Xeon)."]}}